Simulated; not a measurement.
{"title": "The binding of F–N pairs in Mo", "host": {"structure": "body-centred cubic", "space_group": "Im-3m (229)", "sites_in_the_supercell": 108, "its_shortest_side_Å": 13.4}, "method": "Plane-wave PAW DFT in VASP 6.6.1, at 0 K and with no zero-point energy, in one periodic supercell of the ideal crystal. The learned potential PET-MAD proposed starts, and r²SCAN relaxed them. PBEsol and RPBE are single points on those structures, scaled to each one's own volume, and might themselves prefer others. All three share r²SCAN's corrections for a denser k-mesh and for elastic images. Relaxations were at a fixed lattice, at 420 eV on a 2×2×2 Γ-centred mesh. The pairs' began shaken, and any symmetry that they nearly ended with was then made exact. The guests' values are from final single points at 500 eV, on a 3×3×3 Γ-centred mesh, with Gaussian smearing of 0.2 eV extrapolated to none. The denser mesh is 5×5×5 Γ-centred, with r²SCAN's density held, so VASP warns of its stress and forces, which aren't used. The potential relaxed 57 placings of the pair, and r²SCAN 4 of those: the nearest few, and the potential's lowest. So a lower form, or a bound one further apart, can have been missed. Sites are compared without the correction for images, with a replaced atom going to the bulk. No run with a guest had spin.", "definitions": "A binding energy is the total energy of the two lone guests' cells, less that of the pair's cell and the perfect one, so it's positive where they attract. It's corrected for each cell's elastic energy with its periodic images, by point dipoles in an anisotropic continuum, from r²SCAN's stresses and stiffness in all three methods. Each guest is on the site that r²SCAN found lowest for it alone, of those listed as tried, and may shift in a pair. Only the lowest place of each sort is given, and another, such as a second kind of void, can lie within 0.03 eV. The host lacks only the atoms that the guests replace. No further vacancy, antisite or third guest takes part, and nothing precipitates, though any of those may lie far lower. Spins are collinear, with no spin–orbit coupling. A relaxation volume is that by which the free crystal would swell, and a moment is that in the atom's own sphere. A guest's neighbours are the host's atoms up to 0.35 Å beyond its nearest. A lone guest's offset of under 0.1 Å from its site may only be left from a shaken start.", "lab_check": "Pairs of a substitutional and an interstitial guest missed our mark against measurements. For O with Ti, V and Ta in Nb, r²SCAN binds too weakly by 0.19, 0.14 and 0.24 eV (27, 25 and 80%), so its mean error is 37% of their mean binding, where the mark was 30%. The signs and the order are right. Those measurements (Lauf and Altstetter, Acta Metall. 27, 1979) rest on a model of trapping in alloys of a few per cent. No other host, and no interstitial but O, was checked.", "known_errors": "The cell's size is probably the largest error. Going from 108 to 256 atoms moved r²SCAN's binding energy of the closest pair by 0.004 eV (2%) for Al–Al in Cu and 0.005 (10%) for Cu–Cu in Al, but by 0.08 (48%) for Ti–O in Al, whose greatest fell by 0.06 (60%). So one of under about 0.1 eV may be the cell's, even where the methods agree. Relaxing at the coarser settings can leave 0.02 eV, which is 20% of a weak binding of 0.1 eV. In five cases, denser meshes moved r²SCAN's by up to 0.024 eV (at most 14% of a case's largest), and the other two methods', with the shared correction, by up to 0.04 (at most 42%). In two, a higher cutoff with harder datasets moved them by up to 0.008 eV (5%). Those tests moved a lone guest's relaxation volume by up to 1.3 Å³ (20%). A harder search with the same potential, from another seed, found no lower pair in 6 of 6 cases. All these tests were in Al or Cu, but for one of the self-consistent mesh in Mo. Halving the smearing moves a binding energy by 0.005 eV on average (5% of a weak one), and by up to 0.025. No second code has repeated these values.", "host's_volume_per_atom_Å³": {"r²SCAN": 15.7, "PBEsol": 15.36, "RPBE": 16.04}, "lone_guests_in_r²SCAN": {"F": {"site": "off-centre in a vacancy of Mo", "other_sites_tried_eV_above_it": {"between the sites": 0.39}, "neighbours_Å": "1 Mo at 2.18, 4 Mo at 2.34", "off_its_site_Å": 1.05, "Bader_charge": -0.79, "relaxation_volume_Å³": -1.5, "principal_elastic_dipoles_eV": [-3.2, -2.1, -2.1]}, "N": {"site": "between the sites", "other_sites_tried_eV_above_it": {"off-centre in a vacancy of Mo": 1.09}, "neighbours_Å": "2 Mo at 1.94, 4 Mo at 2.19", "Bader_charge": -1.51, "relaxation_volume_Å³": 8.0, "principal_elastic_dipoles_eV": [6.7, 6.7, 27.5]}}, "pairs": [{"distance_Å": 2.3, "binding_energy_eV": {"r²SCAN": 1.257, "PBEsol": 1.25, "RPBE": 1.121}, "of_which_the_corrections_eV": {"for_images": -0.021, "to_the_densest_mesh": -0.018}, "r²SCAN": {"shared_neighbours": 0, "change_in_relaxation_volume_Å³": -2.9, "host's_largest_move_Å": 0.29, "F": {"neighbours_Å": "2 Mo at 2.08, 1 Mo at 2.14", "off_its_site_Å": 1.26, "Bader_charge": -0.77}, "N": {"neighbours_Å": "1 Mo at 1.98, 2 Mo at 2.11, 2 Mo at 2.18", "Bader_charge": -1.36}}}, {"distance_Å": 2.51, "binding_energy_eV": {"r²SCAN": 1.903, "PBEsol": 1.899, "RPBE": 1.722}, "of_which_the_corrections_eV": {"for_images": -0.029, "to_the_densest_mesh": 0.007}, "r²SCAN": {"shared_neighbours": 0, "change_in_relaxation_volume_Å³": -5.1, "host's_largest_move_Å": 0.24, "F": {"neighbours_Å": "1 Mo at 2.13, 4 Mo at 2.34", "off_its_site_Å": 1.14, "Bader_charge": -0.79}, "N": {"neighbours_Å": "1 Mo at 2.02, 4 Mo at 2.13", "Bader_charge": -1.37}}}, {"distance_Å": 2.66, "binding_energy_eV": {"r²SCAN": 0.816, "PBEsol": 0.718, "RPBE": 0.763}, "of_which_the_corrections_eV": {"for_images": -0.007, "to_the_densest_mesh": 0.027}, "r²SCAN": {"shared_neighbours": 0, "change_in_relaxation_volume_Å³": 0.5, "host's_largest_move_Å": 0.38, "F": {"neighbours_Å": "1 Mo at 2.20, 1 Mo at 2.21, 2 Mo at 2.32", "off_its_site_Å": 1.07, "Bader_charge": -0.78}, "N": {"neighbours_Å": "2 Mo at 1.92, 1 Mo at 2.12, 2 Mo at 2.17", "Bader_charge": -1.42}}}, {"distance_Å": 2.76, "binding_energy_eV": {"r²SCAN": 0.328, "PBEsol": 0.227, "RPBE": 0.284}, "of_which_the_corrections_eV": {"for_images": -0.006, "to_the_densest_mesh": 0.0}, "r²SCAN": {"shared_neighbours": 2, "change_in_relaxation_volume_Å³": 0.9, "host's_largest_move_Å": 0.37, "F": {"neighbours_Å": "1 Mo at 2.17, 2 Mo at 2.26, 2 Mo at 2.48", "off_its_site_Å": 1.13, "Bader_charge": -0.8}, "N": {"neighbours_Å": "1 Mo at 1.92, 1 Mo at 1.94, 2 Mo at 2.14", "Bader_charge": -1.49}}}], "greatest_binding_energy_of_these_eV": {"r²SCAN": 1.903, "PBEsol": 1.899, "RPBE": 1.722}, "the_methods'_agreement": {"the_closest_form": "attracts in r²SCAN, PBEsol and RPBE", "each_method's_lowest_form": "attracts in r²SCAN, PBEsol and RPBE", "methods_that_prefer_another_form_than_r²SCAN's_by_over_0.02_eV": "none"}, "pairing_constant": {"about": "The number of pairs over the product of the lone guests' numbers, all three counted per host atom, in a dilute solution at equilibrium. It's summed over the listed forms that bind, each by its number of orientations, and has no vibrational or magnetic entropy, so it's good only to an order of magnitude at best. It's less sure where a lone guest rattles on its site, as F does in Cu, whose 24 orientations could as well count as one. The guests may not move fast enough to reach it.", "log10_at_100_°C": {"r²SCAN": 25.2, "PBEsol": 25.2, "RPBE": 22.8}, "log10_at_400_°C": {"r²SCAN": 13.8, "PBEsol": 13.7, "RPBE": 12.4}}, "atoms_near_r²SCAN's_lowest_pair_Å": "F 0.00 0.00 0.00; N 2.52 0.00 0.00; Mo 4.54 0.00 0.00; Mo 2.66 1.51 1.51; Mo 2.66 -1.51 -1.51; Mo 2.66 -1.51 1.51; Mo 2.66 1.51 -1.51; Mo -2.13 0.00 0.00; Mo -0.42 -1.62 1.62; Mo -0.42 1.62 1.62; Mo -0.42 1.62 -1.62; Mo -0.42 -1.62 -1.62; Mo 1.13 3.19 0.00; Mo 1.13 -3.19 0.00; Mo 1.13 0.00 3.19; Mo 1.13 0.00 -3.19", "doubts": ["Some of these results are doubtful; see the notes after them."], "notes_on_the_results": {"doubts": ["Alone, F is in effect an interstitial bound to a vacancy, so part of a binding may be to the vacancy.", "r²SCAN's binding energy is still +0.33 eV in the farthest form, so further shells, and the guests' periodic images, may matter too."]}, "run_times": ["a reference's energy against its size, by r²SCAN in VASP (1 atoms): 62 s on 32 vCPUs (AMD EPYC).", "a reference's energy against its size, by PBEsol in VASP (1 atoms): 46 s on 32 vCPUs (AMD EPYC).", "a reference's energy against its size, by RPBE in VASP (1 atoms): 48 s on 32 vCPUs (AMD EPYC).", "a relaxation by r²SCAN at the quick settings, in VASP, 13 runs (108 to 109 atoms): 2,053 to 20,618 s each on 32 vCPUs (AMD EPYC, Intel Xeon).", "the strained host, for its stiffness, by r²SCAN in VASP, 6 runs (1 atoms): 311 to 1,766 s each on 32 vCPUs (AMD EPYC).", "tests of the perfect cell for a distortion and a moment, by r²SCAN in VASP (108 atoms): 12,443 s on 32 vCPUs (AMD EPYC).", "a single point by r²SCAN at the final settings, and on a denser mesh with its density held, in VASP, 9 runs (108 to 109 atoms): 3,736 to 22,400 s each on 32 vCPUs (AMD EPYC, Intel Xeon).", "a search with the learned potential PET-MAD, 9 runs: 26 to 243 s each on 8 vCPUs (AMD EPYC, Intel Xeon).", "a single point by PBEsol at the final settings, in VASP, 7 runs (108 to 109 atoms): 833 to 3,598 s each on 32 vCPUs (AMD EPYC, Intel Xeon).", "a single point by RPBE at the final settings, in VASP, 7 runs (108 to 109 atoms): 966 to 2,904 s each on 32 vCPUs (AMD EPYC, Intel Xeon)."]}